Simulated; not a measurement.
{"formula": "SrTiPt2Al", "space_group": "I-4m2", "property": "surface energy and work function", "of": {"face": "(1 0 3)", "terminations": ["Ti, with Pt at 0.32 Å beneath it as cut", "Al, with Pt at 0.32 Å beneath it as cut"]}, "method": {"name": "r²SCAN on a slab", "program": "dft", "known_error": "In our r²SCAN tests, work functions were 0.2 eV too low on average and up to 0.7 (37 faces of 16 crystals), and five elements' mean surface energies within 21% of measurement; compounds' are untested."}, "notes": ["The surface stress is rough: in our test on one face of a metal, it went from 0.8 to 1.9 N/m with the mesh and the thickness.", "The cut breaks 11.2 Sr–Pt (3.28 Å), 8.4 Sr–Al (3.56 Å), 8.4 Sr–Ti (3.56 Å), 5.6 Ti–Al (2.97 Å), 2.8 Pt–Al (2.57 Å), 2.8 Pt–Pt (2.77 Å) and 2.8 Ti–Pt (2.57 Å) bonds per nm², for the two new faces together.", "The slab's two sides differ, so its energy and stress are their means, and any pair of numbers is in the order of the terminations.", "The slab is bare and stoichiometric. A learned potential (PET-OMat) chose its cut and starting positions, from which r²SCAN relaxed it, with its middle held. A reconstruction may have been missed, and no other thickness was tried.", "The values leave out spin–orbit coupling."], "values": {"mean_surface_energy_J_per_m2": 1.22, "work_function_eV": [3.27, 3.62], "mean_tensile_surface_stress_averaged_over_directions_N_per_m": 0.7, "outer_atoms_move_out_from_slab_middle_A": [{"Ti": -0.12}, {"Al": -0.24}]}, "structure": {"cell": {"a": 4.2, "c": 11.476}, "sites": [["Sr", "2a", 0, 0, 0], ["Ti", "2c", 0, 0.5, 0.25], ["Pt", "4e", 0, 0, 0.3794], ["Al", "2d", 0, 0.5, 0.75]], "relaxed_in": "r²SCAN", "starting_structure": "a calculated one from the Alexandria database", "slab": {"atoms": 30, "thickness_A": 17.0, "surface_cell": {"a": 4.2, "b": 8.78, "gamma": 103.8}}}, "ground_state": {"method": "r²SCAN", "program": "dft", "energy_above_hull_meV_per_atom": 29, "magnetic_order": "none"}, "run_times": {"this_property": ["The learned potential PET-OMat, first guess at the structure, which DFT may not use (5 atoms): 11 s on 4 vCPUs (AMD EPYC).", "The learned potential PET-OMat, screening and relaxations of candidate slabs, 3 runs (at most 112 atoms): from 30 s (1 face) to 86 s (13 faces) on 16 vCPUs, summing to 2.9 min.", "r²SCAN relaxation in a fixed cell, 5 runs (cell with vacuum): from 35 s (15 atoms, 81 k-points, 4 steps) to 2.8 min (40 atoms, 27 k-points, 5 steps) on 16 vCPUs (Intel Xeon), summing to 8.6 min.", "r²SCAN single point, 7 runs: from 40 s (10 atoms, 1,200 k-points) to 3.1 min (30 atoms, 100 k-points, cell with vacuum) on 16 vCPUs, summing to 10 min.", "r²SCAN single point, 3 runs (5 atoms): from 81 s (2,028 k-points) to 2.6 min (2,093 k-points) on 4 vCPUs (Intel Xeon), summing to 5.8 min.", "Together these used 6.1 vCPU-hours.", "These runs were for 5 cuts of its faces together."]}}